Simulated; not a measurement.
{"formula": "LaCo3Zn2", "space_group": "P6/mmm", "property": "magnetocrystalline anisotropy and orbital moments", "method": {"name": "r²SCAN with spin–orbit coupling, in the projected form, by second variation, summed by tetrahedra, without the spins' canting", "program": "dft", "known_error": "On 20 ferromagnetic metals in our tests, given their measured structures and orders, it had the measured easy direction for 16 and the anisotropy constant within a factor of two for 10, but another order can reverse its sign. r²SCAN has no unique form for spins that can tilt. On 60 random magnets with small cells, in the DFT code but with smearing, older PAW data and coarser k-meshes, the spin–orbit part in its multicollinear form, which we trust less, differed from the projected form's by a median of 21%, and had the other sign for 6."}, "notes": ["The anisotropy is for 0 K, and includes the dipolar energy. We haven't tested the orbital moments against measurements.", "The remaining notes are on the crystal's structure and ground state.", "r²SCAN puts the magnetic metals Cr, Fe and Co too low in energy beside many of their compounds, so one that has been made can seem unstable, most of all where that element is among its competing phases.", "r²SCAN can give a metal moments that are too large, or that the real one lacks, and can choose the wrong order."], "values": {"anisotropy_constant_MJ_per_m3": -0.36, "anisotropy_energy_meV_per_magnetic_atom": -0.071, "easy_plane_at_right_angles_to": "c", "direction_is_clear_of_the_k_point_error": true, "field_that_turns_it_out_of_the_plane_T": 1.8, "spin_magnetisation_T": 0.51, "orbital_moments_μB": {"spins along c": {"La": -0.012, "Co": 0.088, "Zn": 0.0}, "spins along a": {"La": -0.02, "Co": 0.082, "Zn": -0.002}}}, "structure": {"cell": {"a": 5.128, "c": 4.139}, "sites": [["La", "1a", 0, 0, 0], ["Co", "3g", 0.5, 0, 0.5], ["Zn", "2c", "1/3", "2/3", 0]], "relaxed_in": "r²SCAN", "starting_structure": "a calculated one from the Alexandria database"}, "ground_state": {"method": "r²SCAN", "program": "dft", "energy_above_hull_meV_per_atom": 99, "magnetic_order": "ferromagnetic"}, "notes_on_the_results": {"notes": ["Spin–orbit coupling is added to the collinear state by second variation. In r²SCAN the spin moments within atomic spheres are La −0.17, Co 1.70 μB.", "The spins lie in the plane at right angles to c. Along c they cost 0.071 meV per magnetic atom more, so K = −0.364 MJ/m³, to within about 0.037 from the k-points and how they are summed.", "In meV per magnetic atom, the energy along a less that along c is made of −0.069 from spin–orbit coupling in second variation with smearing, +0.014 from removing the smearing and −0.017 from the dipolar fields between the atoms (without a sample's shape). Half the change in each element's spin–orbit energy is La −0.082, Co +0.061, Zn −0.047. That splits what two elements cause together equally between them, and would add up to the first part if second order were exact.", "Orbital moments are means over a site's atoms, projected on orthogonalised (Löwdin) atomic orbitals, in second variation, and positive where parallel to the atom's spin.", "As a magnet it has no easy axis, and so no magnetic hardness.", "The dipolar part is summed over the spin density of the run without spin–orbit coupling. It leaves out each atom's field on itself, taking an atom to be all the points that lie nearest to it. With touching spheres as the atoms, it would be −0.015 meV per magnetic atom, in place of −0.017.", "In its projected form, r²SCAN sees the spin density only along the direction that is being tested, so a tilt of the spins away from that direction has no exchange field. Symmetry lets the spins cant when they lie along some of these directions. The projected form leaves out the energy of that canting, which can exceed the whole anisotropy, and reverse its sign.", "The finest k-mesh has 4,608 points. The directions' energies are summed on it by tetrahedra, which have no smearing but converge more slowly with the k-mesh. The density, the spin and orbital moments and the elements' shares have a Gaussian smearing of 0.1 eV. The PAW data and the cutoff, of 561 eV, are the defaults of the DFT code."]}, "run_times": {"this_property": ["r²SCAN single point (6 atoms, 576 k-points, spin-polarised): 26 s on 4 vCPUs (Intel Xeon).", "NumPy and SciPy, dipolar sum over the spin density: 5 s on 4 vCPUs (Intel Xeon).", "r²SCAN single point with force-theorem magnetic anisotropy, continued from the converged state (6 atoms, 576 k-points, 4,608-point k-mesh for the non-self-consistent bands, spin-polarised): 3.5 min on 4 vCPUs (Intel Xeon).", "Together these used 16 vCPU-minutes."]}}